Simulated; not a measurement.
{"formula": "Sr6SbAs2P", "space_group": "P2_1/c", "property": "refractive index and optical absorption", "method": {"name": "r²SCAN+rVV10 by independent particles, moved to HSE06's gap, without excitons, local fields, phonons or spin–orbit coupling", "program": "dft", "known_error": "In our tests on 54 crystals with direct gaps over 1.2 eV, it missed the refractive index measured below the gap by 3% on average, while Abbe numbers were about a quarter too high, and absorption near the edge was often only half the measured."}, "notes": ["If p, d or f levels of Sb form a band edge, spin–orbit coupling mixes them, which can brighten a weak or forbidden transition, though not one that parity forbids, and can shrink the spread between polarisations.", "The onsets share the error of HSE06's gap. In our tests on 150 semiconductors to which it gave 1 to 4 eV, HSE06 missed the measured gap by 0.3 eV on average, and was up to about 1 eV too narrow in ionic ones.", "The remaining notes are on the crystal's structure and ground state.", "The gap in r²SCAN+rVV10 is typically 20 to 30% too narrow, by our tests."], "caution": "Some of these results are doubtful; see the notes after them.", "structure": {"cell": {"a": 7.833, "b": 8.307, "c": 13.471, "beta": 123.64}, "sites": [["Sr", "4e", 0.1329, 0.1625, 0.4569], ["Sr", "4e", 0.2088, 0.7059, 0.3915], ["Sr", "4e", 0.4165, 0.1011, 0.2628], ["Sb", "2a", 0, 0, 0], ["As", "4e", 0.2098, 0.0623, 0.7244], ["P", "2d", 0.5, 0, 0.5]], "relaxed_in": "r²SCAN+rVV10", "starting_structure": "a calculated one from the Alexandria database"}, "values": {"refractive_index_at_long_wavelengths": 2.68, "electronic_permittivity": 7.21, "refractive_index_at_589_nm": 3.61, "refractive_index_at_589_nm_by_polarisation": {"at 26° from c": 3.38, "at 60° from a": 3.6, "along b": 3.82}, "birefringence_at_long_wavelengths": 0.071, "birefringence_at_589_nm": 0.445, "abbe_number": null, "onset_of_direct_absorption_at_1_per_μm_eV": 1.61, "onset_above_band_gap_eV": 0.15, "onset_of_direct_absorption_at_10_per_μm_eV": 2.13, "direct_absorption_at_589_nm_per_μm": 7.8, "efficiency_of_an_ideal_solar_cell_0.5_μm_thick_by_direct_absorption_percent": 27.4}, "ground_state": {"method": "r²SCAN+rVV10", "program": "dft", "energy_above_hull_meV_per_atom": 97, "magnetic_order": "none"}, "notes_on_the_results": {"notes": ["Every transition is moved up by 0.20 eV, which makes the least direct gap 1.46 eV, as in HSE06. That is also its band gap.", "The transition across r²SCAN+rVV10's least direct gap, at Γ, is weak: its Kane energy 2|p|²/m is 1.00 eV, as a mean over polarisations. The first transition at that point whose mean Kane energy is 1 eV or more lies 0.11 eV higher.", "Some polarisation reaches 1 per μm at 1.53 eV, and at 1.79 eV all of them do, a spread of 0.26 eV. The first polarisation lies along b and the last nearly perpendicular to the bc plane, 90° apart.", "Up to 8 eV, the mean ε₂, smoothed by 0.1 eV, has a peak of 9.6 at 3.1 eV.", "Light of 589 nm lies above the direct gap, so the index there is the real part of a complex one, which we haven't tested and which can change fast with the wavelength. The mean index rises by 0.2067 from 656 to 486 nm, for an Abbe number of 12.6, which doesn't count, since the crystal absorbs at or near those wavelengths.", "Sunlight (AM1.5G) offers 30.4 mA/cm² above the band gap of 1.46 eV, of which a film 500 nm thick on a mirror, with no reflection at its front, absorbs 25.6. With only the radiative loss of a perfect absorber with that gap, a film's efficiency would be 27.4%.", "Spin–orbit coupling, which is left out, narrows the least direct gap by 0.06 eV, and may move the onsets by as much."]}, "run_times": {"this_property": ["HSE06 single point with band energies (20 atoms, 18 k-points, bands at 7 k-points): 18 s on 32 vCPUs (AMD EPYC).", "r²SCAN+rVV10 single point with independent-particle optics (20 atoms, 24 k-points, 12-point k-mesh for the optics, 293 bands, k·p interpolation between the k-points): 36 s on 16 vCPUs (AMD EPYC).", "r²SCAN+rVV10 single point with independent-particle optics (20 atoms, 24 k-points, 1 k-point for the optics, 94 empty bands): 20 s on 16 vCPUs (AMD EPYC).", "Together these used 25 vCPU-minutes."]}}